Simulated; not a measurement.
{"formula": "Y6PdZn", "space_group": "I4/mmm", "property": "Bader charges", "method": {"name": "r²SCAN, with Bader's analysis of the density", "program": "our DFT code", "known_error": "In our tests on over 100 crystals, our DFT code's and VASP's mean charges of an element differed by 0.01 e in the median, and by about 0.3 e at most, in perchlorates, where our DFT code's match a calculation with all the electrons."}, "notes": ["Sites are numbered by element in the order of the structure's list, and are given only where an element's atoms differ by 0.05 e or more.", "A Bader charge is not an oxidation state: in a salt it's usually smaller, and in an alloy it also counts how the atoms share the space.", "Our own script averages the atoms' charges, and gives any maximum of the density on a bond between two like atoms of a non-metal or metalloid to those atoms.", "Electrons between the atoms, as in an electride, count as an atom's unless the density has a maximum there.", "The remaining notes are on the crystal's structure and ground state.", "r²SCAN can give a metal moments that are too large, or that the real one lacks, and can choose the wrong order."], "caution": "The crystal's structure or ground state is in some doubt; see the notes after the results.", "structure": {"cell": {"a": 5.046, "c": 17.623}, "sites": [["Y", "4e", 0, 0, 0.2544], ["Y", "8g", 0, 0.5, 0.0976], ["Pd", "2a", 0, 0, 0], ["Zn", "2b", 0, 0, 0.5]], "relaxed_in": "r²SCAN", "starting_structure": "a calculated one from the Alexandria database"}, "values": {"mean_charges_e": {"Y": 0.64, "Pd": -2.19, "Zn": -1.68}, "charges_of_unlike_sites_e": {"Y1": -0.06, "Y2": 1.0}, "mean_basin_volumes_Å3": {"Y": 26.9, "Pd": 33.4, "Zn": 29.5}}, "ground_state": {"method": "r²SCAN", "program": "our DFT code", "energy_above_hull_meV_per_atom": 74, "magnetic_order": "antiferromagnetic"}, "notes_on_the_results": {"notes": ["The remaining notes are on the crystal's structure and ground state.", "In its magnetic order, a distortion strains the crystal by up to 0.2% and shifts atoms by up to 0.04 Å, which is averaged out in the structure that is given."]}, "run_times": {"this_property": ["Our DFT code, r²SCAN single point with Bader charges (32 atoms, 144 k-points, spin-polarised): 6.5 min on 16 vCPUs (AMD EPYC)."]}}